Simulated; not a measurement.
{"property": "capture of carriers at a defect's level", "host": "β-Si₃N₄", "formula": "Si3N4", "space_group": "P6_3/m", "defect": "Si on a site of N next to a vacancy of N", "symbol": "Si_N–v_N", "level": "(+2/+1)", "method": "Every value is calculated by DFT, and not measured, in our plane-wave PAW DFT code. Each is under its method's name: the screened hybrid HSE06; DD-r²SCAN, which is r²SCAN with a share of 1/ε∞ = 0.248 of unscreened exact exchange; the middle-range hybrid HISS; or plain r²SCAN, whose gap is too narrow. The cell has 168 sites, on r²SCAN's lattice, with one mean-value k-point and smooth cutoffs centred on 480 eV (HSE06 and HISS) and 510 eV (DD-r²SCAN and r²SCAN). Each charge's start came from a search of many sites, shapes and spins in r²SCAN and HSE06, on an earlier build. HSE06 relaxed those starts. To find two states that a downhill path joins, one charge's structure is then given the other charge and relaxed. Each method relaxed both states at those spins, and followed each along the line through the minima, with closed shells kept unpolarised. Lower electronic states were searched for at both minima's structures, and not at the other points. The points take a looser SCF tolerance than the default, which moved a test's energy by under 0.2 meV. Where the carrier leaves its orbital on the defect, the difference of the two curves is extended as a straight line. Levels have Kumagai and Oba's correction (Phys. Rev. B 89, 195205), and count from that method's own band edges. The ions beyond the cell are added, as a second vibration that a point charge displaces, to the relaxation energies, Huang–Rhys factors, light, barriers and cross-sections. Cross-sections follow Alkauskas, Yan and Van de Walle (Phys. Rev. B 90, 075202), on each method's anharmonic curves. All take HSE06's electron–phonon coupling with the bands within 26 meV of the edge, uncorrected for the cell's charge, and a point charge's Sommerfeld factor at HSE06's harmonic mean mass. That analysis is by our own code. There is no spin–orbit coupling, dispersion term, vibrational entropy or narrowing of the gap by vibrations.", "lab_check": {"result": "This kind missed most of the marks that were set before it was compared with measurements. Only its levels passed. The figures are HSE06's, mostly for Si, Ge and GaN, and no gate oxide or silicon nitride was checked.", "levels": "Passed in HSE06 and DD-r²SCAN, and missed in the other two. 55 of 57 were found, and missed by 0.13 eV on average (10% of the gap), and by up to 0.67. DD-r²SCAN's missed by 0.13, HISS's by 0.18 and r²SCAN's by 0.28. Differences within a host missed by 0.14 eV, which is 90% of their mean size, though those over 0.2 eV had the right sign in 93% of pairs. The only three in oxides (Ga₂O₃ and ZnO) were all about 0.4 eV too shallow (34 to 71% of their depth). HSE06's gaps of GaN and AlN are 8% too narrow, and the other hybrids' 5 to 16% too wide. Oxides' gaps may be further off.", "relaxation_energies": "Missed. 20 were too large by 0.17 eV on average (53% of the measured mean), as an offset and not a factor, and the other hybrids' were larger still. In GaN about 0.07 eV of that comes from how the measured ones are defined. Changes within a host were good to 28%, and those over 0.1 eV had the right sign in 96% of pairs. Ten phonon energies were 37% too low, largely as they leave out the ions beyond the cell.", "light": "Missed. All 16 energies were too low, by 0.45 eV on average (17%; DD-r²SCAN's missed by 12% and HISS's by 11%) and by up to 1.3 in ZnO, though changes over 0.2 eV within a host all had the right sign. Ten widths in GaN were within 11% on average, but their order was unreliable.", "cross_sections": "Missed badly. 30 of 44 got a value. The 16 that release under three times their relaxation energy were off by a median factor of 10, and by up to 10⁵. The other 14 were off by a median factor of about 6,000, and by up to 10¹⁰ or more, nearly all too low, as were all 7 at attractive centres.", "barriers": "Missed. The cross-sections' own had a value for only 11, which missed by 0.02 eV on average, or as much as their size. Of the 16 classical barriers on the curves, 8 were under 0.1 eV, and the rest were 0.12 to 2.3 eV. So a high barrier or a small cross-section here doesn't show that the real capture is slow."}, "known_error": "A random sample, of 69 levels of 25 defects, was repeated in HSE06 in a cell about twice as large, at one k-point. In gaps over 2 eV the levels moved by 0.3% of the gap on average, the relaxation energies by 1.5% of their mean and the barriers by 5% of theirs. In narrower gaps those were 1.3%, 7% and 27%, the last mostly in a few cases. Cross-sections typically moved under twofold, but at worst by over 10⁵ (in Ge). By the later, fuller set of those repeats, about one in nine distances between the minima, and one in seven Huang–Rhys factors, moved by 10% or more. Searching 26 crossings in all coordinates changed their barriers by about 20% of their mean, and lowered 5 by over 0.1 eV. In a small cell, VASP's HSE06 repeated 172 sums of the two relaxation energies to 0.3% of their mean in the wider gaps, and to 0.5% in the narrower. In one more it ended in another electronic state, and was 55% higher. A barrier that rests on an extended curve is rough. Searching 61 defects again, with three times the random moves, found a lower state at 7 of their 183 stable charges (4%).", "definitions": "Q is the mass-weighted distance along the straight line from the higher charge's minimum (x = 0) to the lower's (x = 1). A charge's relaxation energy is its energy at the other's structure above its own minimum. Its phonon energy is from the cell's curvature along Q about that minimum, and its Huang–Rhys factor counts the phonons in its relaxation. A barrier on the curves is the least classical energy at which the two states meet, with the carrier at its band's edge. Tunnelling or a crossing off the line can make a real activation energy far lower, and a repulsive centre's field adds to it. Marcus's is (released − λ)²/4λ, for the mean relaxation energy λ, where the two are within twofold. A capture is inverted if it releases more than the final charge's relaxation energy. Light's energies are vertical ones, between the level and that band's edge. They're given where they lie in the gap and both charges keep the carrier on the defect, and don't show that it glows. A width is at half height, for a Gaussian. It takes one vibration along the line for all those in the cell, and so is narrower than they would give wherever soft and stiff ones both take part. A cross-section is for direct capture by many phonons alone, into one final structure, and is the coefficient over √(3kT/m), with the density-of-states mass. It leaves out capture through excited or hydrogen-like states, other vibrations, Auger capture and light, so a real one can be far larger. The carrier is taken to be in its band, though many oxides trap holes by themselves. A host's atom between the sites, with an empty site beside it, has sometimes just swung aside by about 1 Å, with its bonds whole. A small v is a vacancy.", "notes_with_values_in_HSE06_unless_they_name_another_method": ["Some of these results are doubtful; see the notes after them."], "band_gap_eV": {"HSE06": 5.77, "DD-r²SCAN": 6.95, "HISS": 6.62, "r²SCAN": 4.99}, "level_above_valence_band_eV": {"HSE06": 1.45, "DD-r²SCAN": 1.96, "HISS": 1.96, "r²SCAN": 0.82}, "distance_between_the_minima_u½Å": {"HSE06": 2.16, "DD-r²SCAN": 2.15, "HISS": 2.16, "r²SCAN": 2.14}, "longest_move_of_an_atom_Å": {"HSE06": 0.27, "DD-r²SCAN": 0.28, "HISS": 0.27, "r²SCAN": 0.27}, "part_of_each_relaxation_energy_from_ions_beyond_the_cell_eV": 0.21, "states": [{"charge": 2, "net_spin_μB": 0, "structure_in_HSE06": "A 3-fold site of N is empty, 2.77 Å from the Si.", "relaxation_energy_eV": {"HSE06": 1.01, "DD-r²SCAN": 1.06, "HISS": 1.1, "r²SCAN": 0.93}, "phonon_energy_meV": {"HSE06": 37, "DD-r²SCAN": 38, "HISS": 39, "r²SCAN": 36}, "Huang_Rhys_factor": {"HSE06": 23.0, "DD-r²SCAN": 24.0, "HISS": 25.0, "r²SCAN": 22.0}}, {"charge": 1, "net_spin_μB": 1, "structure_in_HSE06": "One Si lies 0.58 Å from a 3-fold site of N, with 1 N at 1.94 Å and 3 Si at 2.17 to 2.22 Å. A 3-fold site of N is empty, 2.68 Å from the Si.", "relaxation_energy_eV": {"HSE06": 1.12, "DD-r²SCAN": 1.16, "HISS": 1.2, "r²SCAN": 1.07}, "phonon_energy_meV": {"HSE06": 43, "DD-r²SCAN": 44, "HISS": 45, "r²SCAN": 42}, "Huang_Rhys_factor": {"HSE06": 23.0, "DD-r²SCAN": 23.0, "HISS": 24.0, "r²SCAN": 22.0}}], "electron_capture": {"reaction": "Si_N–v_N(+2) + e⁻ → Si_N–v_N(+1)", "centre": "attractive", "energy_released_eV": {"HSE06": 4.32, "DD-r²SCAN": 4.99, "HISS": 4.66, "r²SCAN": 4.17}, "barrier_rests_on_an_extended_curve_in": "HSE06, DD-r²SCAN, HISS and r²SCAN", "barrier_on_the_curves_eV": {"DD-r²SCAN": "over 2.5"}, "Marcus's_barrier_eV": {"HSE06": 2.5, "DD-r²SCAN": "over 2.5", "HISS": "over 2.5", "r²SCAN": "over 2.5"}, "emitted_light_eV": {"HSE06": 3.2, "DD-r²SCAN": 3.83, "HISS": 3.47, "r²SCAN": 3.09}, "its_width_at_0_K_eV": {"HSE06": 0.59, "DD-r²SCAN": 0.6, "HISS": 0.61, "r²SCAN": 0.58}, "absorbed_light_that_frees_the_carrier_eV": {"HSE06": 5.32, "DD-r²SCAN": 6.05, "HISS": 5.77}, "doubts_on_the_cross_section": "In HSE06 the capture releases over three times its relaxation energy, where one vibration gives far too little, and other routes usually take over. An attractive centre often captures much faster through its hydrogen-like states.", "direct_multiphonon_cross_section_at_300_K_cm²": {"HSE06": "under 1e-24", "DD-r²SCAN": "under 1e-24", "HISS": "under 1e-24", "r²SCAN": "under 1e-24"}, "in_HSE06": {"coupling_eV_per_u½Å": 0.019, "coupling_taken_at": "Si_N–v_N(+1)", "Sommerfeld_factor_at_300_K": 29.0}}, "hole_capture": {"reaction": "Si_N–v_N(+1) + h⁺ → Si_N–v_N(+2)", "centre": "repulsive", "energy_released_eV": {"HSE06": 1.45, "DD-r²SCAN": 1.96, "HISS": 1.96, "r²SCAN": 0.82}, "barrier_rests_on_an_extended_curve_in": "DD-r²SCAN", "barrier_on_the_curves_eV": {"HSE06": 0.06, "r²SCAN": 0.0}, "Marcus's_barrier_eV": {"HSE06": 0.04, "DD-r²SCAN": 0.16, "HISS": 0.14, "r²SCAN": 0.01}, "emitted_light_eV": {"HSE06": 0.44, "DD-r²SCAN": 0.9, "HISS": 0.86}, "its_width_at_0_K_eV": {"DD-r²SCAN": 0.56, "HISS": 0.58}, "absorbed_light_that_frees_the_carrier_eV": {"HSE06": 2.57, "DD-r²SCAN": 3.12, "HISS": 3.16, "r²SCAN": 1.89}, "doubts_on_the_cross_section": "With the coupling at Si_N–v_N(+1) instead, HSE06 gives 3e-20 cm².", "direct_multiphonon_cross_section_at_300_K_cm²": {"HSE06": 3.7e-19, "DD-r²SCAN": 1.3e-20, "HISS": 2.4e-20, "r²SCAN": 1.2e-18}, "its_range_among_the_hybrids_in_decades": 1.5, "in_HSE06": {"coupling_eV_per_u½Å": 0.026, "coupling_taken_at": "Si_N–v_N(+2)", "Sommerfeld_factor_at_300_K": 0.00019, "coefficient_at_300_K_cm³_per_s": 4.2e-12, "cross_section_cm²": {"150 K": 2.3e-20, "450 K": 1.4e-18}, "its_activation_energy_near_300_K_eV": 0.09}}, "agreement_between_methods": {"the_level_lies": {"in the gap's lower half": "HSE06, DD-r²SCAN, HISS and r²SCAN"}, "the_lower_barrier_on_the_curves_is": {"the hole's": "HSE06, DD-r²SCAN, HISS and r²SCAN"}, "the_electron's_capture_is": {"inverted": "HSE06, DD-r²SCAN, HISS and r²SCAN"}, "the_hole's_capture_is": {"inverted": "HSE06, DD-r²SCAN and HISS", "not inverted": "r²SCAN"}, "range_of_λ_among_the_hybrids_as_percent_of_its_mean": 8}, "atoms_in_HSE06": {"orbital_that_takes_the_carrier": "By Löwdin's projections at x = 0.5 and one k-point, which can make like atoms differ, it has 28% on Si3 (mostly p), 21% on Si4 (mostly p) and 12% on Si2 (mostly p), and 3% on the half of the atoms that is furthest from the defect.", "bonds_and_near_distances_that_change_most_Å_from_+2_to_+1": ["Si4–Si2 2.901 → 2.567", "Si3–Si2 2.874 → 2.624", "N3–Si2 1.725 → 1.819", "Si3–Si4 2.951 → 3.029", "N2–Si2 1.713 → 1.788", "Si8–N6 1.763 → 1.717", "N7–Si7 1.756 → 1.716", "Si4–N5 1.703 → 1.739", "Si4–N4 1.701 → 1.734"], "shortest_distances_between_a_vacancy's_neighbours_Å": ["Si–Si 2.90 → 2.57 (3.05 in the perfect crystal)", "Si–Si 2.87 → 2.62 (3.05 in the perfect crystal)", "Si–Si 2.95 → 3.03 (2.91 in the perfect crystal)"], "columns": "atom | place at x = 0, in Å from the defect's middle | move to x = 1, in Å | moments at x = 0 and 1, in μB", "nearest_atoms": ["Si1 | -0.66 1.18 0.29 | 0.02 -0.08 -0.02 | 0.00 0.02", "Si2 | -0.82 -0.94 -0.26 | 0.25 -0.09 -0.04 | 0.00 0.17", "Si3 | 1.56 -1.69 1.18 | -0.08 0.04 0.05 | 0.00 0.24", "Si4 | 1.54 -1.69 -1.77 | -0.11 0.04 -0.03 | 0.00 0.18", "Si5 | 1.22 2.13 -0.26 | -0.02 0.01 0.00 | 0.00 0.00", "Si6 | -2.40 2.41 -0.28 | 0.04 -0.03 -0.01 | 0.00 0.00", "N3 | -1.69 -1.29 1.19 | 0.07 -0.01 -0.03 | 0.00 0.03", "N4 | 1.66 -3.38 -1.75 | -0.01 0.02 -0.01 | 0.00 0.01", "N5 | 3.09 -0.97 -1.71 | -0.06 0.01 0.00 | 0.00 0.01", "N6 | 0.70 -1.16 2.59 | 0.00 -0.01 0.11 | 0.00 0.05", "N7 | 0.68 -1.17 -3.18 | -0.01 0.00 -0.10 | 0.00 0.04", "Si7 | 1.51 -1.63 -4.66 | 0.00 -0.01 -0.04 | 0.00 0.01", "Si8 | 1.51 -1.63 4.08 | 0.01 -0.01 0.05 | 0.00 0.01"]}, "curves_in_HSE06": {"columns": "x | Q in u½Å | the cell's energy in eV above its own minimum, of Si_N–v_N(+2) | of Si_N–v_N(+1). Brackets mark a point that the curve leaves out, as one charge's electrons are changing their state there or before it, and a dash one that wasn't obtained.", "points": ["-2.02 | -4.36 | 2.577 | –", "-1.44 | -3.10 | 1.378 | –", "-0.91 | -1.97 | 0.583 | (2.504)", "-0.42 | -0.92 | 0.132 | 1.743", "0.00 | 0.00 | 0.000 | 0.913", "0.25 | 0.54 | 0.048 | 0.530", "0.50 | 1.08 | 0.196 | 0.243", "0.75 | 1.62 | 0.446 | 0.063", "1.00 | 2.16 | 0.799 | 0.000", "1.38 | 2.98 | 1.521 | 0.152", "1.74 | 3.77 | (2.389) | 0.612", "2.11 | 4.57 | (3.342) | 1.402", "2.51 | 5.43 | – | 2.494"]}, "repeats": {"HSE06_in_84_sites_at_one_k_point": {"level_above_valence_band_eV": 1.49, "distance_u½Å": 2.27, "relaxation_energies_eV": [1.04, 1.16], "barriers_eV": {"hole": 0.06}, "sum_of_that_cell's_own_two_relaxation_energies_at_those_structures_eV": {"HSE06 in our DFT code": 1.687, "HSE06 in VASP 6.6.1, at 600 eV": 1.687}}}, "host_crystal": {"primitive_cell_Å": ["0.0000 0.0000 -2.9061", "3.8027 -6.5865 0.0000", "-7.6055 0.0000 0.0000"], "supercell_matrix": [[0, 2, 1], [0, 1, -1], [-4, -1, 0]], "nearest_image_Å": 13.2, "means_over_directions_in_r²SCAN": {"optical_permittivity": 4.02, "static_permittivity": 7.75, "mean_longitudinal_optical_phonon_meV": 130}, "masses_of_one_band_and_valley_in_HSE06": {"electron": {"density_of_states": 0.71, "harmonic_mean": 0.47}, "hole": {"density_of_states": 1.0, "harmonic_mean": 0.96}}}, "notes_on_the_results": {"notes_with_values_in_HSE06_unless_they_name_another_method": ["This Si_N–v_N(+2) lies 0.28 eV above the lowest that was found at that charge, and so is metastable."]}, "run_times": ["HSE06 relaxation and search for lower electronic states in our DFT code, 4 runs (167 atoms): 16 to 22 s each on one H200.", "HSE06 in our DFT code: both charges' relaxations, the points of both curves, and the searches for lower electronic states, 2 runs (83 to 167 atoms): 86 to 147 s each on one H200.", "HSE06 relaxation of the perfect supercell, and band edges in the primitive cell, in our DFT code, 2 runs (84 to 168 atoms): 14 to 27 s each on one H200.", "HSE06 electron–phonon couplings with the band edges in our DFT code (167 atoms): 80 s on one H200.", "DD-r²SCAN in our DFT code: both charges' relaxations, the points of both curves, and the searches for lower electronic states (167 atoms): 151 s on one H200.", "DD-r²SCAN relaxation of the perfect supercell, and band edges in the primitive cell, in our DFT code (168 atoms): 17 s on one H200.", "HISS in our DFT code: both charges' relaxations, the points of both curves, and the searches for lower electronic states (167 atoms): 160 s on one H100.", "HISS relaxation of the perfect supercell, and band edges in the primitive cell, in our DFT code (168 atoms): 37 s on one H200.", "r²SCAN in our DFT code: both charges' relaxations, the points of both curves, and the searches for lower electronic states (167 atoms): 270 s on 32 vCPUs (AMD EPYC).", "r²SCAN relaxation of the perfect supercell, and band edges in the primitive cell, in our DFT code (168 atoms): 12 s on 32 vCPUs (AMD EPYC)."]}